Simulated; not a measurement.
{"material": "amorphous Al₆₇Ba₂₃Si₁₀ oxide", "family": "silicate glasses and oxynitrides", "design": {"base": "Al", "second": "Si", "second_percent": 10, "third": "Ba", "third_percent": 23, "fourth": null, "fourth_percent": 0, "nitrogen": 0}, "nominal_atomic_percent": {"Al": 27.52, "Ba": 9.45, "O": 58.93, "Si": 4.11}, "method": "One cell of this glass, which learned potentials quenched from the melt and DFT then relaxed. One cell's values scatter about the glass's. Springs kept the hot anions from pairing. So fast a quench leaves more disorder than a real glass has, and the composition may really crystallise or unmix. VASP then calculated the cells in r²SCAN+rVV10 at one k-point, without spin. A cell counts as relaxed if no force is over 0.15 eV/Å. A learned potential proposes how the ions follow a strain or a field, and directions in which it slides are pinned. That can leave one cell's modulus a fifth too high. The moduli are Voigt's averages, an upper bound. Neighbours are counted within 1.32 times the cation's usual distance to its three nearest anions, and their means are over the cations. The mean bond length averages each kind of bond's median. The formation energy is from the elements' crystals and molecules, whose runs had their own cutoff and k-meshes, with no correction. The electrons' responses are plain r²SCAN's. The spectrum is of independent electrons on a finer mesh, with the empty bands raised by HSE06's shift. Tauc's line is fitted where α is 30,000 to 200,000 per cm, and no gap is given where it ends well below the cells' lowest transitions. The index is at 633 nm, from ε∞ in a finite field, with that spectrum's dispersion.", "check_against_measurements": {"summary": "Against measurements on dense films and bulk glasses of oxides and oxynitrides, this method's mean error, and its root-mean-square error in a change, were: density 1% low and 5% (45 cases); Young's modulus 18% low and 21% (29 cases); index 1% high and 3% (34 cases); dielectric constant κ 3% low and 37% (76 cases); Tauc gap 13% low and 23% (31 cases, and 1 with no value). Over amorphous materials of all sorts, they were 1% high and 2% for 50 bond lengths, and 1% high and 13% for 53 coordination numbers. No formation energy or thermal conductivity was compared.", "properties": {"density": {"bar": "met", "least_change_taken_as_resolved": "12%"}, "Young's modulus": {"bar": "missed, with an error in a change of 21% (23% among films), against a bar of 11% and 64% for predicting no change", "least_change_taken_as_resolved": "26%"}, "refractive index": {"bar": "missed, with an error in a change of 4.1% among films, against a bar of 3.5% and 19% for predicting no change", "least_change_taken_as_resolved": "7%"}, "dielectric constant κ": {"bar": "missed, with an error in a change of 37% (45% among films), against a bar of 15% and 90% for predicting no change", "least_change_taken_as_resolved": "45%"}, "Tauc gap": {"bar": "missed, with an error in a change of 23%, against a bar of 9% and 39% for predicting no change", "least_change_taken_as_resolved": "26%"}, "mean bond length": {"bar": "missed, with an error in a change of 2.7% among films, against a bar of 2% and 22% for predicting no change", "least_change_taken_as_resolved": "4%"}, "mean coordination number": {"bar": "missed, with an error in a change of 13% (15% among films), against a bar of 10% and 69% for predicting no change", "least_change_taken_as_resolved": "17%"}}}, "atoms_in_the_cell": {"Al": 28, "Ba": 9, "O": 59, "Si": 4}, "density_g_per_cm3": 3.528, "youngs_modulus_gpa": 83.349, "mean_coordination": 4.854, "mean_bond_length_angstrom": 2.129, "formation_energy_ev_per_atom": -3.239, "static_dielectric_constant": 8.833, "refractive_index": 1.649, "tauc_gap_ev": 5.601, "bulk_modulus_gpa": 69.565, "shear_modulus_gpa": 32.05, "electronic_dielectric_constant": 2.672, "hse06_gap_between_levels_at_gamma_ev": 5.14, "failures": [], "structure_from_the_learned_potential": {"cubic_cell_side_angstrom": 11.283, "positions_angstrom": {"Al": [[2.712, 9.769, 8.378], [0.555, 2.978, 0.696], [8.437, 6.408, 7.365], [7.004, 6.086, 1.865], [4.353, 8.966, 6.038], [7.34, 1.691, 9.976], [5.656, 8.417, 0.038], [0.762, 2.403, 5.439], [4.617, 7.364, 8.679], [9.444, 6.084, 2.937], [3.582, 1.489, 0.765], [0.367, 0.442, 7.779], [2.675, 7.875, 10.849], [5.977, 8.202, 3.972], [9.635, 4.483, 5.601], [6.837, 10.828, 4.779], [10.131, 7.661, 5.419], [5.946, 5.861, 5.14], [0.486, 4.334, 3.28], [7.94, 10.241, 0.391], [9.325, 1.362, 5.435], [2.529, 2.7, 7.877], [5.353, 10.688, 2.225], [0.099, 6.198, 0.735], [9.786, 1.185, 9.886], [1.251, 9.364, 5.76], [8.395, 7.359, 10.608], [5.588, 3.697, 0.317]], "Ba": [[11.134, 9.726, 11.209], [2.383, 9.324, 2.665], [8.562, 2.365, 2.106], [9.962, 4.451, 9.606], [2.507, 5.667, 5.864], [3.195, 5.205, 1.397], [3.857, 2.387, 3.915], [7.654, 9.871, 7.976], [6.509, 3.345, 7.109]], "O": [[3.668, 8.389, 7.605], [10.01, 8.746, 4.038], [3.804, 0.126, 1.882], [10.997, 3.21, 2.222], [4.22, 2.231, 8.051], [5.671, 8.382, 9.555], [11.221, 3.932, 4.968], [2.173, 4.582, 3.55], [4.401, 4.205, 10.362], [7.042, 3.048, 10.954], [4.81, 5.69, 8.124], [4.029, 1.019, 10.453], [2.163, 2.449, 0.927], [4.043, 8.082, 0.605], [4.791, 2.608, 1.406], [5.161, 7.491, 5.428], [0.64, 10.441, 4.573], [9.946, 6.762, 11.216], [6.292, 0.405, 3.355], [1.36, 7.429, 0.628], [10.65, 2.164, 10.979], [11.137, 5.9, 2.495], [6.205, 0.861, 8.97], [8.978, 7.942, 6.705], [2.225, 2.922, 6.175], [10.475, 11.176, 8.972], [6.222, 10.03, 0.732], [2.878, 9.119, 5.188], [0.677, 4.687, 0.09], [8.358, 0.518, 10.92], [8.675, 2.149, 8.92], [6.375, 6.554, 3.502], [1.325, 10.246, 7.332], [8.536, 9.122, 10.478], [8.686, 3.017, 5.363], [0.527, 7.771, 5.868], [5.713, 5.094, 1.305], [8.848, 10.059, 1.88], [8.557, 7.495, 2.394], [1.236, 1.559, 3.993], [1.383, 1.605, 8.518], [8.163, 6.541, 9.083], [5.67, 10.078, 5.846], [9.665, 5.113, 7.214], [2.13, 9.214, 9.904], [4.956, 9.182, 3.037], [3.987, 10.898, 8.223], [8.006, 0.297, 5.837], [4.965, 4.453, 5.19], [6.96, 7.246, 0.433], [9.974, 0.879, 3.863], [7.455, 9.243, 4.033], [10.887, 1.369, 6.397], [2.485, 4.384, 8.463], [0.44, 11.066, 2.039], [7.206, 5.703, 6.326], [9.599, 6.042, 4.689], [3.281, 6.591, 9.762], [8.355, 4.965, 2.194]], "Si": [[3.734, 5.058, 9.204], [0.216, 0.331, 3.53], [4.555, 0.913, 8.966], [8.779, 8.955, 3.063]]}}, "structure_relaxed_by_dft": {"cubic_cell_side_angstrom": 11.278, "positions_angstrom": {"Al": [[2.711, 9.757, 8.367], [0.547, 2.974, 0.686], [8.423, 6.403, 7.37], [6.999, 6.094, 1.873], [4.356, 8.961, 6.045], [7.333, 1.694, 9.978], [5.643, 8.428, 0.046], [0.763, 2.409, 5.443], [4.621, 7.364, 8.678], [9.438, 6.079, 2.939], [3.576, 1.484, 0.754], [0.372, 0.432, 7.771], [2.668, 7.87, 10.845], [5.985, 8.208, 3.983], [9.639, 4.485, 5.606], [6.843, 10.828, 4.78], [10.135, 7.653, 5.42], [5.944, 5.858, 5.14], [0.491, 4.334, 3.275], [7.934, 10.248, 0.396], [9.325, 1.361, 5.435], [2.535, 2.696, 7.879], [5.346, 10.692, 2.224], [0.083, 6.202, 0.73], [9.773, 1.188, 9.863], [1.262, 9.356, 5.756], [8.377, 7.376, 10.609], [5.606, 3.705, 0.322]], "Ba": [[11.131, 9.743, 11.195], [2.393, 9.297, 2.651], [8.564, 2.35, 2.113], [9.858, 4.463, 9.653], [2.522, 5.646, 5.884], [3.181, 5.198, 1.356], [3.837, 2.401, 3.894], [7.678, 9.877, 7.979], [6.527, 3.283, 7.054]], "O": [[3.661, 8.377, 7.604], [10.015, 8.742, 4.042], [3.793, 0.126, 1.879], [10.994, 3.206, 2.219], [4.225, 2.225, 8.053], [5.666, 8.391, 9.56], [11.222, 3.936, 4.967], [2.181, 4.588, 3.533], [4.425, 4.193, 10.354], [7.067, 3.067, 10.951], [4.814, 5.693, 8.115], [4.006, 0.976, 10.446], [2.159, 2.45, 0.908], [4.031, 8.09, 0.612], [4.796, 2.598, 1.383], [5.155, 7.484, 5.428], [0.652, 10.44, 4.578], [9.921, 6.769, 11.219], [6.292, 0.41, 3.355], [1.349, 7.427, 0.625], [10.636, 2.158, 10.967], [11.13, 5.895, 2.489], [6.2, 0.854, 8.979], [8.983, 7.932, 6.709], [2.228, 2.924, 6.178], [10.451, 11.169, 8.946], [6.216, 10.042, 0.733], [2.891, 9.136, 5.182], [0.648, 4.684, 0.085], [8.354, 0.528, 10.923], [8.655, 2.145, 8.9], [6.385, 6.56, 3.513], [1.319, 10.23, 7.331], [8.529, 9.132, 10.479], [8.696, 3.019, 5.346], [0.537, 7.765, 5.868], [5.705, 5.105, 1.31], [8.851, 10.058, 1.876], [8.555, 7.492, 2.397], [1.225, 1.568, 3.991], [1.399, 1.582, 8.511], [8.139, 6.555, 9.087], [5.693, 10.05, 5.846], [9.647, 5.099, 7.229], [2.133, 9.207, 9.896], [4.968, 9.18, 3.031], [3.983, 10.889, 8.188], [7.992, 0.32, 5.846], [4.961, 4.446, 5.179], [6.951, 7.264, 0.447], [9.964, 0.858, 3.866], [7.462, 9.251, 4.033], [10.884, 1.368, 6.395], [2.494, 4.374, 8.466], [0.451, 11.049, 2.041], [7.196, 5.696, 6.331], [9.6, 6.041, 4.692], [3.288, 6.58, 9.773], [8.347, 4.959, 2.194]], "Si": [[3.749, 5.05, 9.201], [0.22, 0.328, 3.531], [4.55, 0.897, 8.959], [8.785, 8.956, 3.063]]}}, "run_times": ["melt and quench on the learned potential PET-MAD-S 1.6 (with VASP's single points, to correct its pressure), 6 runs (100 to 103 atoms): 5,590 to 9,407 s each on 4 vCPUs (AMD EPYC).", "r²SCAN+rVV10 relaxation in VASP, 6 runs (100 to 103 atoms): 386 to 1,497 s each on 16 vCPUs (AMD EPYC, Intel Xeon).", "r²SCAN response to a field in VASP, 4 runs (100 to 103 atoms): 986 to 1,421 s each on 16 vCPUs (AMD EPYC, Intel Xeon).", "r²SCAN+rVV10 force constants in VASP, 4 runs (100 to 103 atoms): 567 to 692 s each on 16 vCPUs (AMD EPYC, Intel Xeon).", "r²SCAN+rVV10 elastic constants in VASP, 6 runs (100 to 103 atoms): 801 to 1,133 s each on 16 vCPUs (AMD EPYC, Intel Xeon).", "HSE06 levels in VASP, 4 runs (100 to 103 atoms): 134 to 257 s each on 16 vCPUs (AMD EPYC, Intel Xeon).", "r²SCAN optical spectrum in VASP, 4 runs (100 to 103 atoms): 571 to 704 s each on 16 vCPUs (AMD EPYC, Intel Xeon)."]}